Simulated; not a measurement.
{"formula": "LaCr(PO4)2", "space_group": "P-3", "property": "electronic permittivity and Born charges", "method": {"name": "HSE06 perturbation theory, with the ions held, on the structure from r²SCAN+U (U = 1 eV on Cr), in its magnetic order", "program": "dft", "known_error": "In our tests of HSE06 on 15 magnetic insulators, beside four in which it gave no value or didn't finish, the electronic permittivity was typically 6% from the measured one, and no crystal's mean error was much over 10%, except in two compounds of Eu, whose values were 20 and 51% too high."}, "notes": ["The indices and the reflectance, at normal incidence, hold well below the gap and above the vibrations, and the polarisability is by Clausius and Mossotti's relation. A single permittivity is a mean over directions, and the single index and the reflectance follow from the mean electronic permittivity. The principal indices are listed lowest first, and the birefringence is their spread.", "Tensors have x along a and y in the plane of a and b, and a Born tensor is that of the atom at its site's listed position, with a row for each direction of the field. An element's sites are numbered in the structure's order.", "The structure's stability wasn't tested in HSE06.", "The remaining notes are on the crystal's structure and ground state.", "In our tests on oxides, the gap in r²SCAN with a U missed measured ones by 0.5 eV on average, and was about as often too wide as too narrow.", "r²SCAN+U can choose the wrong magnetic order, or give one to a crystal that really has none."], "caution": "The crystal's structure or ground state is in some doubt; see the notes after the results.", "values": {"electronic_permittivity": 3.31, "refractive_index": 1.82, "principal_refractive_indices": [1.815, 1.815, 1.829], "birefringence": 0.014, "reflectance_below_the_gap": 0.085, "electronic_polarisability_Å3_per_formula_unit": 14.9, "electronic_permittivity_tensor": [[3.29, 0, 0], [0, 3.29, 0], [0, 0, 3.35]], "born_charges_e": [{"site": "La", "mean": 4.2, "tensor": [[4.08, 0.09, 0], [-0.09, 4.08, 0], [0, 0, 4.44]]}, {"site": "Cr", "mean": 3.53, "tensor": [[3.3, 0.33, 0], [-0.33, 3.3, 0], [0, 0, 4.0]]}, {"site": "P", "mean": 3.78, "tensor": [[4.1, -0.59, 0], [0.59, 4.1, 0], [0, 0, 3.14]]}, {"site": "O1", "mean": -1.87, "tensor": [[-1.8, 0.08, 0], [-0.08, -1.8, 0], [0, 0, -2.01]]}, {"site": "O2", "mean": -1.93, "tensor": [[-1.05, -0.02, 0.01], [-0.22, -2.94, 0.59], [0.07, 0.6, -1.78]]}]}, "structure": {"cell": {"a": 4.886, "c": 6.914}, "sites": [["La", "1a", 0, 0, 0], ["Cr", "1b", 0, 0, 0.5], ["P", "2d", "1/3", "2/3", 0.2526], ["O", "2d", "1/3", "2/3", 0.0306], ["O", "6g", 0.0743, 0.3374, 0.3174]], "relaxed_in": "r²SCAN+U (U = 1 eV on Cr)", "starting_structure": "a calculated one from the Alexandria database"}, "ground_state": {"method": "r²SCAN+U", "program": "dft", "energy_above_hull_meV_per_atom": 21, "magnetic_order": "ferromagnetic", "kind_of_order_is_decided_in_this_method": false}, "notes_on_the_results": {"notes": ["The remaining notes are on the crystal's structure and ground state.", "The magnetic order is undecided, since the lowest states are too close to rank with confidence.", "The gap depends on the order: in r²SCAN+U and on the same k-points, another state, with opposed spins and no net moment, has a gap that is 0.13 eV wider."]}, "run_times": {"this_property": ["HSE06 single point (12 atoms, 18 k-points, spin-polarised): 11 s on 16 vCPUs (AMD EPYC).", "HSE06 DFPT permittivity and Born charges with their ground state (12 atoms, 18 k-points, further k-points of its own for the field's response, spin-polarised): 66 s on 16 vCPUs (AMD EPYC).", "Together these used 21 vCPU-minutes."]}}